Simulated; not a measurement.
{"formula": "BaTiO3", "space_group": "P6_3/mmc", "property": "Seebeck coefficient against doping and temperature", "of": {"carriers": "holes"}, "method": {"name": "Boltzmann equation at a constant relaxation time, on r²SCAN's bands with spin–orbit coupling", "program": "The DFT code and BoltzTraP2 26.3.1", "known_error": "In our only tests with gaps over 1 eV in r²SCAN, on three oxides and TiCoSb, whose gaps reach 2.2 eV, it fell short of all 14 measured coefficients, typically by a third. Our checks add no k-points between the lines that a note describes, so a value can occasionally be off by several times what they show, above all where many bands cross near an edge, as in a supercell."}, "notes": ["Each mass is that of one parabolic band with as many holes and the same conductivity or Seebeck coefficient.", "The values without an axis are for grains of all orientations side by side.", "While one sign of carrier conducts, the coefficient depends on how the relaxation time changes with energy, and not on its length. The second set of values has scattering in proportion to the density of states, which in doped crystals missed measurements by more, nearly always falling short, and sometimes had the wrong sign.", "Doping only moves the Fermi level in the static crystal's bands, which is crude at 10²¹ per cm³. Phonon drag and polarons are left out, and whether the crystal can be so doped or so heated isn't calculated.", "The remaining notes are on the crystal's structure and ground state.", "The crystal lies 8 meV per atom above another structure of this formula, a measured one (COD 9016624) in space group R3m.", "A real form can lie above another if it is made at high pressure or temperature. DFT can also misrank two forms, as r²SCAN puts rutile above anatase, and hcp Co above bcc.", "The gap in r²SCAN is typically 20 to 30% too narrow, by our tests."], "structure": {"cell": {"a": 5.727, "c": 13.954}, "sites": [["Ba", "2b", 0, 0, 0.25], ["Ba", "4f", "1/3", "2/3", 0.097], ["Ti", "2a", 0, 0, 0], ["Ti", "4f", "1/3", "2/3", 0.6537], ["O", "6h", 0.5179, 0.0358, 0.25], ["O", "12k", 0.1652, 0.3304, 0.5806]], "relaxed_in": "r²SCAN", "starting_structure": "a measured one from the Crystallography Open Database"}, "values": {"net_doping_per_cm3": [1e+18, 1e+19, 1e+20, 1e+21], "seebeck_coefficient_microvolt_per_K": {"300 K": [620, 422, 230, 95], "600 K": [737, 539, 344, 174], "900 K": [805, 607, 410, 224]}, "seebeck_coefficient_with_scattering_by_density_of_states_microvolt_per_K": {"300 K": [569, 370, 175, 15], "600 K": [651, 453, 256, 81], "900 K": [715, 517, 320, 136]}, "seebeck_coefficient_by_axis_microvolt_per_K": {"a": {"300 K": [627, 429, 236, 100], "600 K": [742, 544, 348, 175], "900 K": [806, 608, 410, 223]}, "c": {"300 K": [null, null, null, null], "600 K": [null, null, null, null], "900 K": [null, null, null, null]}}, "conductivity_over_relaxation_time_1e18_per_ohm_m_s": {"300 K": [0.011, 0.11, 1.1, 8.6], "600 K": [0.0085, 0.085, 0.84, 7.3], "900 K": [0.0068, 0.068, 0.67, 6.2]}, "conductivity_over_relaxation_time_by_axis_1e18_per_ohm_m_s": {"a": {"300 K": [0.011, 0.11, 1.1, 9.6], "600 K": [0.0092, 0.092, 0.91, 8.1], "900 K": [0.0074, 0.074, 0.74, 6.8]}, "c": {"300 K": [null, null, null, null], "600 K": [null, null, null, null], "900 K": [null, null, null, null]}}, "fermi_level_below_the_valence_band_top_eV": {"300 K": [-0.12, -0.06, 0.0, 0.11], "600 K": [-0.31, -0.19, -0.07, 0.07], "900 K": [-0.53, -0.35, -0.17, 0.02]}, "conductivity_mass_in_electron_masses": {"300 K": [2.6, 2.6, 2.7, 3.3], "600 K": [3.3, 3.3, 3.4, 3.8], "900 K": [4.1, 4.2, 4.2, 4.6]}, "seebeck_mass_in_electron_masses": {"300 K": [2.7, 2.7, 2.7, 3.4], "600 K": [3.3, 3.3, 3.4, 3.8], "900 K": [3.7, 3.7, 3.8, 3.9]}, "highest_power_factor_over_relaxation_time_1e10_W_per_m_K2_s": {"300 K": 7.7, "600 K": 22, "900 K": 31}, "doping_at_that_power_factor_per_cm3": {"300 K": 1e+21, "600 K": 1e+21, "900 K": 1e+21}, "seebeck_coefficient_at_that_power_factor_microvolt_per_K": {"300 K": 95, "600 K": 174, "900 K": 224}, "with_a_coefficient_of_at_least_100_microvolt_per_K": {"highest_power_factor_over_relaxation_time_1e10_W_per_m_K2_s": {"300 K": 7.5}, "doping_at_that_power_factor_per_cm3": {"300 K": 8e+20}, "seebeck_coefficient_at_that_power_factor_microvolt_per_K": {"300 K": 101}}, "gap_of_these_bands_eV": 2.24}, "ground_state": {"method": "r²SCAN", "program": "dft", "energy_above_hull_meV_per_atom": 8, "magnetic_order": "none"}, "notes_on_the_results": {"notes": ["The bands have a gap of 2.24 eV, against a gap of 2.24 eV without spin–orbit coupling.", "The sums count the calculated bands' states within 1.2 eV of the band edges, with BoltzTraP2's limit on the Fermi function's argument (fd._FD_XMAX) set to 60. For the second set, our script finds the mean squared velocity at each energy in bins of 0.005 meV, on up to eight randomly shifted k-meshes.", "BoltzTraP2 interpolated the bands from 63 k-points that symmetry leaves distinct, and misses further points near the edges by about 2 meV. The crystal's lattice planes lie up to 14.0 Å apart, so each k-point near a band edge was put on a line of 12 across the zone, at right angles to those planes. As a check, the sums were repeated with lines of half as many, and with a Fourier series that is smoother from one line to the next, each time with other random shifts. That changes the given tables of Seebeck coefficients and conductivities by 4% or less, with a coefficient's size taken as at least 86 μV/K and at most 500. Any that it changes by over 5%, or doesn't give, is null, as is an axis's coefficient wherever its conductivity is. So is any mass or power factor that rests on one, or itself changes by over 10%, or whose best doping isn't settled.", "The highest power factor is sought among the dopings of 10¹⁷ to 10²¹ per cm³ that give the coefficient the carriers' own sign, and leave the Fermi level within 0.5 eV of the gap. At 300, 600 and 900 K it is still rising at one of those limits. At 300 K its coefficient is under 100 μV/K in size, so the carriers' own conduction of heat would leave a poor thermoelectric."]}, "run_times": {"this_property": ["r²SCAN+SOC single point with band energies, 2 runs (30 atoms, 32 k-points): 20 s (bands at 27 k-points) and 32 s (bands at 16 k-points) on 16 vCPUs (AMD EPYC).", "r²SCAN+SOC single point with band energies (30 atoms, 32 k-points, bands at 50 k-points): 44 s on 16 vCPUs (Intel Xeon).", "BoltzTraP2, band interpolation and Boltzmann transport, 3 runs (30 atoms, 25 bands): from 15 s (36 irreducible k-points) to 17 s (63 irreducible k-points) on 4 vCPUs (AMD EPYC), summing to 48 s.", "Together these used 29 vCPU-minutes."]}}